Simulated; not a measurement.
{"series": "Ge on Mo's site in different crystals", "what_changes": "the host, in order of its band gap", "about": "These values are gathered from the members' own records, and the series may have further members that aren't given here. A pair of members is compared in the methods that have both. The methods disagree on it if two put it in opposite orders, each by more than any stated margin, and it's otherwise too close to tell if one is within that margin. Signs are counted likewise. A percentage is null where the mean size is within the margin. Agreement between methods doesn't show that they're right.", "quantities": [{"quantity": "the acceptor level, at which it turns negative, in eV above the valence-band top", "methods_and_checks": ["Each member is one guest atom in a supercell at one k-point, corrected for the cell's size, and usually by a larger cell in r²SCAN, which in narrow gaps has four. With VASP its structures were searched for in PBEsol and relaxed in r²SCAN, with rVV10 where that is named. The hybrids HSE06 and DD-RSH-CAM, in our DFT code, start mainly from those and from each other's, and r²SCAN's levels are set against HSE06's band edges, so the three aren't independent. Spin–orbit coupling is left out. Where an element has several sites, members may be on different ones. A value that isn't settled is left out, and the members' own records have further doubts. On 104 measured levels r²SCAN was 14% of the gap off on average, which passed our mark. It missed on 3d metals on a site and in Ge. On 105 measured levels HSE06 was 13% of the gap off on average, which passed our mark. It missed on 3d metals on a site, on interstitials and in Ge. On 98 measured levels DD-RSH-CAM was 16% of the gap off on average, which passed our mark. It missed on 3d metals on a site, on interstitials, in Ge, on single acceptors, on interstitial hydrogen and on 3d metals. The tests of the method as it's run here weren't blind: the calculation, and our rules for which values count, were refined after results on those cases had been seen, though nothing was fitted to them. In earlier blind tests against measurement, all three passed our mark on hydrogen and missed it on single donors, and r²SCAN passed it on 3d metals and missed it on single acceptors. A level in the gap is never negative, so the tally of signs says nothing here."], "members": [{"member": "MoSe2 (P6_3/mmc)", "r²SCAN+rVV10": 0.46, "HSE06": 0.37, "DD-RSH-CAM": 0.37}, {"member": "MoS2 (P6_3/mmc)", "r²SCAN+rVV10": 0.32, "HSE06": 0.15, "DD-RSH-CAM": 0.18}, {"member": "MoS2 (R3m)", "r²SCAN+rVV10": 0.26, "HSE06": 0.1, "DD-RSH-CAM": 0.14}], "agreement": {"margin": 0.05, "all methods": {"on_each_member's_sign": {"agree": 3, "disagree": 0}, "on_each_pair's_order": {"agree": 2, "disagree": 0, "too_close_to_tell": 1}}, "HSE06 against r²SCAN+rVV10": {"on_each_member's_sign": {"agree": 3, "disagree": 0}, "on_each_pair's_order": {"agree": 2, "disagree": 0, "too_close_to_tell": 1}, "mean_difference": -0.14, "mean_absolute_difference_as_percent_of_the_mean_size": 40.4, "mean_absolute_difference_in_changes_between_members_as_percent_of_their_mean_size": 40.0}, "DD-RSH-CAM against r²SCAN+rVV10": {"on_each_member's_sign": {"agree": 3, "disagree": 0}, "on_each_pair's_order": {"agree": 2, "disagree": 0, "too_close_to_tell": 1}, "mean_difference": -0.117, "mean_absolute_difference_as_percent_of_the_mean_size": 33.7, "mean_absolute_difference_in_changes_between_members_as_percent_of_their_mean_size": 25.0}}}, {"quantity": "formation energy from the elements at 0 K, with the Fermi level in mid-gap, in eV", "methods_and_checks": ["The guest comes from its element at 0 K, and any atom that it replaces returns to its own, so no compound limits their chemical potentials. The Fermi level is in the middle of HSE06's gap, and each method has its own lowest charge there. The elements have r²SCAN's structures and magnetic orders in each method, but for weak moments and moves worth under 0.05 eV, and any change that r²SCAN found in a larger supercell is added in each. Unless it's noted otherwise, the r²SCAN and rev-vdW-DF2 values are VASP's, shifted by our DFT code's difference from it on single points in r²SCAN. The HSE06 value comes from the same code and supercells as its levels, with no dispersion forces. The rev-vdW-DF2 value comes from single points in VASP on r²SCAN's structures and spins, at each charge within 0.5 eV of the lowest in r²SCAN. HSE06's and rev-vdW-DF2's formation energies haven't been checked against measurements."], "members": [{"member": "MoSe2 (P6_3/mmc)", "note": "HSE06's value rests on elemental Mo, and a hybrid is poorly suited to a metal with partly filled d bands.", "r²SCAN+rVV10": 4.23, "HSE06": 4.21, "rev-vdW-DF2": 3.93}, {"member": "MoS2 (P6_3/mmc)", "note": "HSE06's value rests on elemental Mo, and a hybrid is poorly suited to a metal with partly filled d bands.", "r²SCAN+rVV10": 4.89, "HSE06": 4.82, "rev-vdW-DF2": 4.54}, {"member": "MoS2 (R3m)", "note": "HSE06's value rests on elemental Mo, and a hybrid is poorly suited to a metal with partly filled d bands.", "r²SCAN+rVV10": 4.82, "HSE06": 4.75, "rev-vdW-DF2": 4.49}], "agreement": {"margin": 0.1, "all methods": {"on_each_member's_sign": {"agree": 3, "disagree": 0}, "on_each_pair's_order": {"agree": 2, "disagree": 0, "too_close_to_tell": 1}}, "HSE06 against r²SCAN+rVV10": {"on_each_member's_sign": {"agree": 3, "disagree": 0}, "on_each_pair's_order": {"agree": 2, "disagree": 0, "too_close_to_tell": 1}, "mean_difference": -0.0533, "mean_absolute_difference_as_percent_of_the_mean_size": 1.1, "mean_absolute_difference_in_changes_between_members_as_percent_of_their_mean_size": 7.6}, "rev-vdW-DF2 against r²SCAN+rVV10": {"on_each_member's_sign": {"agree": 3, "disagree": 0}, "on_each_pair's_order": {"agree": 2, "disagree": 0, "too_close_to_tell": 1}, "mean_difference": -0.327, "mean_absolute_difference_as_percent_of_the_mean_size": 7.0, "mean_absolute_difference_in_changes_between_members_as_percent_of_their_mean_size": 7.6}}}]}